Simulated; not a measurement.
{"material": "amorphous P₀.₇Si₀.₃O₂.₃₅ on Si₃Ge", "family": "amorphous insulators on silicon, germanium and other cubic channels", "design": {"channel": "Si3Ge", "host": "P", "guest": "Si", "share": 0.3, "nitrogen": 0}, "what": "one periodic stack of amorphous P₀.₇Si₀.₃O₂.₃₅ and Si₃Ge(001), with two interfaces", "formula": "Ge24O103P26Si75", "method": "A stack is periodic, with two abrupt interfaces on Si₃Ge(001), and has no native oxide, interlayer, hydrogen or fixed charge. The insulator has just enough extra anions to take the electrons of the faces' cut bonds. The channel is an unstrained, ordered cell of eight atoms, and not a random alloy. The insulator was melted and quenched between the faces by the learned potential PET-MAD, with every mass set to 25 u, under restraints that keep the channel whole, its back bonds free of anions, the anions apart and the film unpolarised. Then r²SCAN relaxed it for up to about eight steps at one k-point, with the channel's inner planes held, and lined up the two sides by the potentials at their atoms. The insulator's edges are medians over 5 cells of the glass alone, which PET-MAD quenched and r²SCAN relaxed. They are from PBE0 with 1/ε∞ of exact exchange, in one snapshot of PET-MAD's zero-point and 300 K vibrations. The channel's edges are HSE06's at r²SCAN's lattice, with the valence edge raised as spin–orbit coupling raises r²SCAN's. The code is our DFT code, but for the channel's lattice and spin–orbit shift and the glass's ε∞, which are VASP's.", "check_against_measurements": {"summary": "This method failed its check, against internal photoemission from one group on 12 channels and photoemission from seven groups on silicon. Between channels, a change in the insulator's conduction edge over the channel's valence edge was 0.68 eV off (root mean square), where 0.5 was allowed and predicting no change gives 0.70. A change of insulator was 0.69 eV off for electrons, against 0.64, and 0.87 for holes, against 0.92. Without silica, both were about twice as far off as predicting no change. Against internal photoemission, the conduction edges of insulators other than silica lay 0.5 eV too low on silicon, on average, and 0.5 eV too high on germanium. Barriers for holes were 0.7 eV too high on average, and Al₂O₃'s and HfO₂'s on silicon 0.9 to 2.3 eV too high. Nine of the alloy channels weren't compared, SiGe among them. The channel's gap, which the barrier for electrons subtracts, is unchecked, as are the density, the permittivity and the bonds.", "properties": {}}, "caveats": ["The potential feels no long-range field, and it sets where the ions near the interface end up, and so the interface's dipole. Melting eight pairs again in r²SCAN moved their mean barriers by up to 0.7 eV, and the standard errors leave that out.", "A stack has a gap if r²SCAN gives it over 0.3 eV at its one k-point. The others are averaged in, and the mean is unsound if they are the majority.", "By our own rule, a cell is partly crystallised if its cations' strongest Bragg peak is over half a perfect crystal's. Glassy ones have 0.15 to 0.4 of it, and some lie between.", "The hybrid's gaps of these glasses can miss those of real films by about 2 eV either way. Silica's is 9.9 eV against a measured 8.9 (Afanas'ev and Stesmans, 2000)."], "this_stack": {"electron_barrier_ev": null, "hole_barrier_ev": null, "r2scan_gap_at_one_k_point_ev": 0.085}, "mean_of_all_stacks": {"electron_barrier_ev": null, "hole_barrier_ev": null, "percent_with_a_gap": 40.0}, "partly_crystallised": false, "strongest_bragg_peak_of_the_cations": 0.238, "mean_atom_of_the_channel_faces": {"bonds_to_insulator_anions": 2.312, "bonds_to_insulator_cations": 0.0, "bonds_along_the_face": 0.0, "share_with_under_four_bonds": 0.0}, "largest_force_left_ev_angstrom": 1.109, "quench_ps": 13.8, "structure_from_learned_potential": {"lattice_angstrom": [[10.99, 0.0, 0.0], [0.0, 10.99, 0.0], [0.0, 0.0, 35.763]], "sites_fractional": [["Si", 0.0229, 0.029, 0.3866], ["Si", 0.2165, 0.2445, 0.3853], ["Si", 0.9047, 0.516, 0.4045], ["Si", 0.3296, 0.7371, 0.401], ["Si", 0.4707, 0.9849, 0.3857], ["Si", 0.7751, 0.2708, 0.3821], ["Si", 0.5095, 0.4852, 0.3783], ["Si", 0.7499, 0.7674, 0.3799], ["Ge", 0.1079, 0.394, 0.3494], ["Si", 0.3674, 0.1328, 0.3491], ["Ge", 0.1102, 0.882, 0.3456], ["Si", 0.3905, 0.6318, 0.3463], ["Ge", 0.6298, 0.3601, 0.3415], ["Si", 0.8857, 0.1302, 0.346], ["Ge", 0.6169, 0.8883, 0.3452], ["Si", 0.8658, 0.6203, 0.3475], ["Si", 0.0064, 0.256, 0.3074], ["Ge", 0.2512, 0.0013, 0.3082], ["Si", 0.9954, 0.7432, 0.3089], ["Ge", 0.2518, 0.503, 0.3096], ["Si", 0.4941, 0.2413, 0.3069], ["Ge", 0.7543, 0.0076, 0.3078], ["Si", 0.5039, 0.7545, 0.3065], ["Ge", 0.7492, 0.4993, 0.3059], ["Si", 0.1236, 0.1264, 0.2689], ["Si", 0.3764, 0.3736, 0.2689], ["Si", 0.1236, 0.6264, 0.2689], ["Si", 0.3764, 0.8736, 0.2689], ["Si", 0.6236, 0.1264, 0.2689], ["Si", 0.8764, 0.3736, 0.2689], ["Si", 0.6236, 0.6264, 0.2689], ["Si", 0.8764, 0.8736, 0.2689], ["Si", 0.9986, 0.0014, 0.2313], ["Si", 0.2514, 0.2486, 0.2313], ["Si", 0.9986, 0.5014, 0.2313], ["Si", 0.2514, 0.7486, 0.2313], ["Si", 0.4986, 0.0014, 0.2313], ["Si", 0.7514, 0.2486, 0.2313], ["Si", 0.4986, 0.5014, 0.2313], ["Si", 0.7514, 0.7486, 0.2313], ["Ge", 0.1236, 0.3736, 0.1929], ["Si", 0.3764, 0.1264, 0.1929], ["Ge", 0.1236, 0.8736, 0.1929], ["Si", 0.3764, 0.6264, 0.1929], ["Ge", 0.6236, 0.3736, 0.1929], ["Si", 0.8764, 0.1264, 0.1929], ["Ge", 0.6236, 0.8736, 0.1929], ["Si", 0.8764, 0.6264, 0.1929], ["Si", 0.9986, 0.2486, 0.1537], ["Ge", 0.2514, 0.0014, 0.1537], ["Si", 0.9986, 0.7486, 0.1537], ["Ge", 0.2514, 0.5014, 0.1537], ["Si", 0.4986, 0.2486, 0.1537], ["Ge", 0.7514, 0.0014, 0.1537], ["Si", 0.4986, 0.7486, 0.1537], ["Ge", 0.7514, 0.5014, 0.1537], ["Si", 0.1236, 0.1264, 0.1152], ["Si", 0.3764, 0.3736, 0.1152], ["Si", 0.1236, 0.6264, 0.1152], ["Si", 0.3764, 0.8736, 0.1152], ["Si", 0.6236, 0.1264, 0.1152], ["Si", 0.8764, 0.3736, 0.1152], ["Si", 0.6236, 0.6264, 0.1152], ["Si", 0.8764, 0.8736, 0.1152], ["Si", 0.0091, 0.9939, 0.0784], ["Si", 0.2551, 0.2447, 0.0758], ["Si", 0.9979, 0.5035, 0.0753], ["Si", 0.2538, 0.7446, 0.0777], ["Si", 0.5003, 0.0061, 0.0765], ["Si", 0.7477, 0.256, 0.0777], ["Si", 0.5024, 0.4971, 0.078], ["Si", 0.7502, 0.7488, 0.079], ["Ge", 0.1339, 0.378, 0.038], ["Si", 0.3831, 0.1235, 0.0337], ["Ge", 0.1134, 0.85, 0.0379], ["Si", 0.3993, 0.6402, 0.0412], ["Ge", 0.6067, 0.362, 0.0355], ["Si", 0.8885, 0.1339, 0.0459], ["Ge", 0.6246, 0.8728, 0.0412], ["Si", 0.8674, 0.6338, 0.038], ["Si", 0.0117, 0.2371, 0.0037], ["Ge", 0.2819, 0.9437, 0.0018], ["Si", 0.9551, 0.7548, 0.9894], ["Ge", 0.2973, 0.491, 0.0037], ["Si", 0.4125, 0.2467, 0.9772], ["Ge", 0.783, 0.9879, 0.0099], ["Si", 0.5225, 0.7706, 0.9921], ["Ge", 0.7038, 0.533, 1.0], ["O", 0.5693, 0.0852, 0.6714], ["Si", 0.89, 0.2695, 0.7963], ["O", 0.6527, 0.2435, 0.8887], ["O", 0.6306, 0.0167, 0.7696], ["P", 0.5388, 0.1766, 0.9048], ["O", 0.1893, 0.6166, 0.4705], ["O", 0.4357, 0.4957, 0.5579], ["O", 0.3739, 0.4721, 0.7486], ["O", 0.2568, 0.9817, 0.7007], ["P", 0.8323, 0.489, 0.7501], ["O", 0.1225, 0.1362, 0.9122], ["O", 0.3536, 0.4522, 0.4679], ["O", 0.8732, 0.4124, 0.7854], ["O", 0.5256, 0.2148, 0.9473], ["O", 0.0767, 0.0001, 0.7876], ["O", 0.4756, 0.2668, 0.4488], ["Si", 0.3209, 0.0635, 0.733], ["P", 0.6607, 0.0944, 0.4387], ["O", 0.1865, 0.5559, 0.7107], ["O", 0.9764, 0.9973, 0.4289], ["O", 0.2545, 0.6377, 0.642], ["O", 0.6133, 0.2165, 0.7274], ["O", 0.7254, 0.0363, 0.9626], ["Si", 0.1138, 0.5757, 0.9485], ["P", 0.2304, 0.5648, 0.8186], ["O", 0.5364, 0.0432, 0.4225], ["P", 0.3784, 0.3494, 0.4388], ["O", 0.126, 0.6631, 0.9108], ["O", 0.5521, 0.7986, 0.7758], ["O", 0.1018, 0.1368, 0.9836], ["O", 0.751, 0.8835, 0.9094], ["O", 0.7647, 0.0428, 0.7105], ["O", 0.2824, 0.2354, 0.9547], ["Si", 0.6505, 0.6714, 0.7826], ["O", 0.8097, 0.5671, 0.4366], ["O", 0.5992, 0.647, 0.9808], ["O", 0.1425, 0.7927, 0.6897], ["O", 0.5114, 0.5958, 0.7882], ["O", 0.0271, 0.989, 0.7082], ["O", 0.0683, 0.9828, 0.5754], ["O", 0.4152, 0.9675, 0.7543], ["Si", 0.3385, 0.5988, 0.4735], ["P", 0.4561, 0.469, 0.7888], ["O", 0.8684, 0.8329, 0.3993], ["Si", 0.6659, 0.9779, 0.6836], ["O", 0.3492, 0.6849, 0.7157], ["O", 0.6091, 0.5143, 0.4111], ["O", 0.0125, 0.4767, 0.9385], ["O", 0.3909, 0.6698, 0.4367], ["P", 0.2705, 0.7448, 0.6106], ["O", 0.5398, 0.7109, 0.5627], ["O", 0.5482, 0.6006, 0.8778], ["P", 0.8804, 0.7399, 0.743], ["Si", 0.8364, 0.7603, 0.9107], ["O", 0.7637, 0.7641, 0.7667], ["O", 0.4007, 0.1655, 0.7123], ["Si", 0.7102, 0.1206, 0.7449], ["O", 0.753, 0.002, 0.4188], ["O", 0.6744, 0.1079, 0.4785], ["O", 0.5887, 0.0361, 0.9077], ["O", 0.7175, 0.4574, 0.8565], ["Si", 0.2304, 0.6783, 0.6841], ["O", 0.2659, 0.0126, 0.9555], ["O", 0.8596, 0.3412, 0.9049], ["O", 0.808, 0.1811, 0.7708], ["O", 0.5951, 0.9217, 0.5293], ["O", 0.2231, 0.1337, 0.7594], ["P", 0.1369, 0.13, 0.7954], ["P", 0.5465, 0.9156, 0.7536], ["O", 0.7051, 0.5474, 0.7601], ["O", 0.3073, 0.6804, 0.5745], ["O", 0.6176, 0.6046, 0.4766], ["O", 0.1285, 0.1285, 0.3935], ["P", 0.2903, 0.5806, 0.7393], ["O", 0.0388, 0.5496, 0.423], ["O", 0.1851, 0.8552, 0.8812], ["P", 0.5241, 0.2049, 0.6925], ["O", 0.2451, 0.5216, 0.9573], ["O", 0.5247, 0.3577, 0.7918], ["O", 0.767, 0.7509, 0.5261], ["O", 0.3141, 0.8926, 0.8228], ["O", 0.3946, 0.4185, 0.3996], ["O", 0.7234, 0.9055, 0.65], ["O", 0.8368, 0.257, 0.8383], ["P", 0.99, 0.8924, 0.8028], ["O", 0.7322, 0.8798, 0.5839], ["O", 0.0123, 0.7562, 0.4558], ["O", 0.7749, 0.6481, 0.8889], ["P", 0.0599, 0.9072, 0.6082], ["O", 0.4297, 0.1818, 0.8823], ["P", 0.8604, 0.9129, 0.4391], ["P", 0.6716, 0.6037, 0.4398], ["O", 0.1999, 0.1466, 0.8304], ["O", 0.0798, 0.8619, 0.9448], ["O", 0.8723, 0.7157, 0.9514], ["O", 0.6895, 0.2118, 0.4144], ["O", 0.8381, 0.4217, 0.7153], ["O", 0.2389, 0.6294, 0.7768], ["O", 0.384, 0.8238, 0.986], ["O", 0.9615, 0.7993, 0.8876], ["P", 0.0875, 0.7991, 0.9088], ["O", 0.9285, 0.8791, 0.6235], ["O", 0.125, 0.966, 0.6443], ["O", 0.9817, 0.818, 0.7635], ["O", 0.6976, 0.6619, 0.8262], ["O", 0.5788, 0.86, 0.9536], ["O", 0.6649, 0.7264, 0.4164], ["P", 0.6718, 0.5916, 0.8637], ["O", 0.9153, 0.2959, 0.9748], ["O", 0.3435, 0.842, 0.627], ["O", 0.5834, 0.8896, 0.7124], ["O", 0.0303, 0.224, 0.7882], ["P", 0.7914, 0.8238, 0.6199], ["P", 0.188, 0.1283, 0.9474], ["Si", 0.7654, 0.3251, 0.8718], ["O", 0.418, 0.3874, 0.9897], ["O", 0.1162, 0.5038, 0.8248], ["P", 0.0981, 0.6673, 0.4414], ["O", 0.3721, 0.8791, 0.3987], ["O", 0.9003, 0.8936, 0.9932], ["O", 0.9223, 0.6046, 0.7543], ["O", 0.1282, 0.778, 0.605], ["P", 0.6764, 0.8286, 0.5438], ["O", 0.2532, 0.2871, 0.4288], ["O", 0.871, 0.3722, 0.3994], ["P", 0.1275, 0.9377, 0.6875], ["Si", 0.888, 0.402, 0.9447], ["O", 0.8712, 0.7616, 0.7032], ["O", 0.1806, 0.7226, 0.4083], ["P", 0.2227, 0.8168, 0.8399], ["O", 0.0711, 0.6579, 0.9834], ["P", 0.66, 0.9526, 0.9352], ["O", 0.3871, 0.659, 0.5109], ["O", 0.788, 0.6937, 0.6246], ["O", 0.2653, 0.6761, 0.8438], ["P", 0.4372, 0.6267, 0.5524], ["O", 0.7711, 0.4793, 0.9575], ["O", 0.5107, 0.3128, 0.6701], ["O", 0.3459, 0.4796, 0.8181], ["O", 0.0974, 0.799, 0.8199]]}, "structure_after_r2scan": {"lattice_angstrom": [[10.99, 0.0, 0.0], [0.0, 10.99, 0.0], [0.0, 0.0, 35.763]], "sites_fractional": [["Si", 0.0221, 0.032, 0.3867], ["Si", 0.2171, 0.2433, 0.385], ["Si", 0.9008, 0.5162, 0.4059], ["Si", 0.3294, 0.7343, 0.4006], ["Si", 0.4685, 0.9835, 0.3857], ["Si", 0.7732, 0.2702, 0.3834], ["Si", 0.5094, 0.4868, 0.3774], ["Si", 0.7457, 0.768, 0.3823], ["Ge", 0.1089, 0.3938, 0.3498], ["Si", 0.3671, 0.1321, 0.3493], ["Ge", 0.1077, 0.8838, 0.3455], ["Si", 0.3894, 0.6314, 0.3454], ["Ge", 0.6282, 0.3579, 0.3415], ["Si", 0.8844, 0.1323, 0.3455], ["Ge", 0.6164, 0.888, 0.3461], ["Si", 0.8602, 0.6215, 0.3492], ["Si", 0.0075, 0.257, 0.3075], ["Ge", 0.2507, 0.0006, 0.3085], ["Si", 0.9932, 0.7414, 0.3098], ["Ge", 0.2511, 0.5016, 0.3093], ["Si", 0.4929, 0.2398, 0.3065], ["Ge", 0.7538, 0.0069, 0.3078], ["Si", 0.5042, 0.7554, 0.3065], ["Ge", 0.749, 0.4992, 0.3063], ["Si", 0.1236, 0.1264, 0.2689], ["Si", 0.3764, 0.3736, 0.2689], ["Si", 0.1236, 0.6264, 0.2689], ["Si", 0.3764, 0.8736, 0.2689], ["Si", 0.6236, 0.1264, 0.2689], ["Si", 0.8764, 0.3736, 0.2689], ["Si", 0.6236, 0.6264, 0.2689], ["Si", 0.8764, 0.8736, 0.2689], ["Si", 0.9986, 0.0014, 0.2313], ["Si", 0.2514, 0.2486, 0.2313], ["Si", 0.9986, 0.5014, 0.2313], ["Si", 0.2514, 0.7486, 0.2313], ["Si", 0.4986, 0.0014, 0.2313], ["Si", 0.7514, 0.2486, 0.2313], ["Si", 0.4986, 0.5014, 0.2313], ["Si", 0.7514, 0.7486, 0.2313], ["Ge", 0.1236, 0.3736, 0.1929], ["Si", 0.3764, 0.1264, 0.1929], ["Ge", 0.1236, 0.8736, 0.1929], ["Si", 0.3764, 0.6264, 0.1929], ["Ge", 0.6236, 0.3736, 0.1929], ["Si", 0.8764, 0.1264, 0.1929], ["Ge", 0.6236, 0.8736, 0.1929], ["Si", 0.8764, 0.6264, 0.1929], ["Si", 0.9986, 0.2486, 0.1537], ["Ge", 0.2514, 0.0014, 0.1537], ["Si", 0.9986, 0.7486, 0.1537], ["Ge", 0.2514, 0.5014, 0.1537], ["Si", 0.4986, 0.2486, 0.1537], ["Ge", 0.7514, 0.0014, 0.1537], ["Si", 0.4986, 0.7486, 0.1537], ["Ge", 0.7514, 0.5014, 0.1537], ["Si", 0.1236, 0.1264, 0.1152], ["Si", 0.3764, 0.3736, 0.1152], ["Si", 0.1236, 0.6264, 0.1152], ["Si", 0.3764, 0.8736, 0.1152], ["Si", 0.6236, 0.1264, 0.1152], ["Si", 0.8764, 0.3736, 0.1152], ["Si", 0.6236, 0.6264, 0.1152], ["Si", 0.8764, 0.8736, 0.1152], ["Si", 0.0072, 0.9953, 0.0782], ["Si", 0.252, 0.245, 0.0757], ["Si", 0.9975, 0.5018, 0.0753], ["Si", 0.2528, 0.7458, 0.0779], ["Si", 0.5004, 0.0052, 0.0769], ["Si", 0.7491, 0.2526, 0.0779], ["Si", 0.5011, 0.4984, 0.0785], ["Si", 0.7482, 0.7497, 0.0789], ["Ge", 0.1283, 0.3762, 0.0367], ["Si", 0.3757, 0.1175, 0.035], ["Ge", 0.1083, 0.8469, 0.039], ["Si", 0.3948, 0.6377, 0.0415], ["Ge", 0.6146, 0.3688, 0.0378], ["Si", 0.8858, 0.1321, 0.0444], ["Ge", 0.6234, 0.8732, 0.0408], ["Si", 0.8631, 0.6286, 0.0389], ["Si", 0.0064, 0.2359, 0.0023], ["Ge", 0.2765, 0.9431, 0.003], ["Si", 0.9374, 0.7467, 0.9894], ["Ge", 0.2918, 0.49, 0.0044], ["Si", 0.4059, 0.2423, 0.9804], ["Ge", 0.781, 0.986, 0.0088], ["Si", 0.5128, 0.7617, 0.9962], ["Ge", 0.7014, 0.5319, 0.9999], ["O", 0.5271, 0.0788, 0.67], ["Si", 0.8432, 0.2581, 0.7936], ["O", 0.6559, 0.237, 0.8957], ["O", 0.5777, 0.9933, 0.7665], ["P", 0.5347, 0.1733, 0.9082], ["O", 0.1913, 0.6101, 0.4701], ["O", 0.3919, 0.5129, 0.5696], ["O", 0.346, 0.4874, 0.738], ["O", 0.2001, 0.9678, 0.695], ["P", 0.767, 0.4693, 0.7447], ["O", 0.1222, 0.1418, 0.9125], ["O", 0.3566, 0.4481, 0.4691], ["O", 0.8215, 0.3968, 0.7791], ["O", 0.5189, 0.2069, 0.9508], ["O", 0.9819, 0.9926, 0.7776], ["O", 0.4811, 0.2694, 0.4469], ["Si", 0.2688, 0.0409, 0.7281], ["P", 0.6568, 0.0912, 0.4397], ["O", 0.1622, 0.5581, 0.6973], ["O", 0.9739, 0.9986, 0.4286], ["O", 0.1918, 0.6281, 0.6287], ["O", 0.5592, 0.1984, 0.7287], ["O", 0.7246, 0.0299, 0.9612], ["Si", 0.112, 0.5833, 0.9474], ["P", 0.1763, 0.5727, 0.8053], ["O", 0.5331, 0.042, 0.4226], ["P", 0.3811, 0.3501, 0.4383], ["O", 0.1245, 0.6655, 0.9087], ["O", 0.505, 0.7732, 0.7678], ["O", 0.0953, 0.1321, 0.9837], ["O", 0.7389, 0.8779, 0.9076], ["O", 0.7201, 0.036, 0.7102], ["O", 0.2773, 0.2321, 0.9575], ["Si", 0.6005, 0.6533, 0.7839], ["O", 0.8073, 0.5668, 0.4389], ["O", 0.5957, 0.6425, 0.982], ["O", 0.0874, 0.7804, 0.6821], ["O", 0.4602, 0.5795, 0.7919], ["O", 0.9699, 0.9709, 0.703], ["O", 0.9823, 0.991, 0.5729], ["O", 0.3652, 0.9394, 0.7464], ["Si", 0.34, 0.5944, 0.4726], ["P", 0.3992, 0.4602, 0.7817], ["O", 0.866, 0.8297, 0.4017], ["Si", 0.629, 0.9735, 0.6804], ["O", 0.3133, 0.6981, 0.7048], ["O", 0.6179, 0.5151, 0.4075], ["O", 0.0091, 0.4833, 0.9396], ["O", 0.3915, 0.6698, 0.437], ["P", 0.2242, 0.7475, 0.6054], ["O", 0.5258, 0.7059, 0.5638], ["O", 0.5209, 0.5884, 0.8859], ["P", 0.8245, 0.7236, 0.7415], ["Si", 0.8188, 0.7508, 0.9091], ["O", 0.7226, 0.7409, 0.7711], ["O", 0.3501, 0.146, 0.7098], ["Si", 0.6589, 0.1043, 0.7452], ["O", 0.749, 0.9978, 0.4208], ["O", 0.6642, 0.1051, 0.4797], ["O", 0.5756, 0.0307, 0.9096], ["O", 0.6846, 0.4494, 0.8581], ["Si", 0.1989, 0.6906, 0.671], ["O", 0.2582, 0.008, 0.9558], ["O", 0.8579, 0.356, 0.9015], ["O", 0.7517, 0.1626, 0.7736], ["O", 0.607, 0.8506, 0.5139], ["O", 0.1691, 0.1017, 0.7562], ["P", 0.0704, 0.101, 0.7892], ["P", 0.4992, 0.8938, 0.7473], ["O", 0.6469, 0.5311, 0.7594], ["O", 0.2994, 0.7259, 0.5706], ["O", 0.6031, 0.5874, 0.4748], ["O", 0.127, 0.1308, 0.395], ["P", 0.2572, 0.5897, 0.7271], ["O", 0.036, 0.5467, 0.4242], ["O", 0.1563, 0.8478, 0.871], ["P", 0.4758, 0.1927, 0.6926], ["O", 0.2419, 0.5295, 0.9581], ["O", 0.4558, 0.3424, 0.7837], ["O", 0.7475, 0.6738, 0.5402], ["O", 0.3197, 0.8811, 0.8215], ["O", 0.3952, 0.4279, 0.401], ["O", 0.6945, 0.9211, 0.6446], ["O", 0.8091, 0.2565, 0.8373], ["P", 0.9565, 0.8633, 0.7985], ["O", 0.6913, 0.8555, 0.5802], ["O", 0.0173, 0.7535, 0.4574], ["O", 0.7483, 0.6429, 0.8876], ["P", 0.0001, 0.9035, 0.6023], ["O", 0.4312, 0.1899, 0.8838], ["P", 0.8599, 0.9137, 0.4408], ["P", 0.6681, 0.5998, 0.4398], ["O", 0.1233, 0.0885, 0.826], ["O", 0.064, 0.8752, 0.9352], ["O", 0.8559, 0.7128, 0.9504], ["O", 0.6911, 0.2081, 0.4158], ["O", 0.7551, 0.3958, 0.7113], ["O", 0.1988, 0.6365, 0.764], ["O", 0.3793, 0.8253, 0.9872], ["O", 0.9427, 0.7747, 0.8837], ["P", 0.0709, 0.7955, 0.9029], ["O", 0.8891, 0.8315, 0.6186], ["O", 0.0672, 0.9587, 0.6386], ["O", 0.9417, 0.7805, 0.761], ["O", 0.6429, 0.6485, 0.8279], ["O", 0.5765, 0.8529, 0.9554], ["O", 0.6611, 0.727, 0.4191], ["P", 0.637, 0.5823, 0.8668], ["O", 0.915, 0.2926, 0.9713], ["O", 0.2807, 0.8207, 0.6369], ["O", 0.5445, 0.8768, 0.7066], ["O", 0.9839, 0.215, 0.7831], ["P", 0.7393, 0.8107, 0.6182], ["P", 0.1837, 0.1254, 0.948], ["Si", 0.751, 0.3253, 0.8732], ["O", 0.4132, 0.3842, 0.9919], ["O", 0.052, 0.5357, 0.8114], ["P", 0.0991, 0.6636, 0.4416], ["O", 0.3705, 0.877, 0.3987], ["O", 0.8997, 0.8895, 0.993], ["O", 0.8597, 0.5822, 0.7427], ["O", 0.0982, 0.7972, 0.5915], ["P", 0.6542, 0.7678, 0.5422], ["O", 0.2567, 0.2877, 0.4283], ["O", 0.8668, 0.3719, 0.4013], ["P", 0.0706, 0.9244, 0.6815], ["Si", 0.8863, 0.4043, 0.9432], ["O", 0.7997, 0.7721, 0.7046], ["O", 0.1807, 0.7166, 0.4082], ["P", 0.2105, 0.8167, 0.8319], ["O", 0.0654, 0.6745, 0.9797], ["P", 0.6523, 0.9452, 0.9356], ["O", 0.3828, 0.6508, 0.5117], ["O", 0.7104, 0.6914, 0.6325], ["O", 0.2326, 0.6697, 0.8322], ["P", 0.4125, 0.6329, 0.5543], ["O", 0.7672, 0.4758, 0.9575], ["O", 0.4612, 0.305, 0.6723], ["O", 0.2724, 0.4663, 0.8042], ["O", 0.1, 0.8215, 0.8042]]}, "definitions": "The barrier for holes is the channel's valence edge less the insulator's, and that for electrons is the insulator's conduction edge less the channel's. By our own rule, the glass's valence edge passes over one filled level for every 20 anions, which in oxides usually puts it 0.2 to 0.7 eV under the highest, and with nitrogen can put it further. Its conduction edge passes over up to as many empty levels that are spread over fewer than ten atoms.", "notes_on_the_results": {"why_null": "Most of this design's stacks have no gap, so charge can cross their interfaces and pin the line-up. The mean barriers are left null, as are those of each stack with no gap."}, "run_times": ["r²SCAN and HSE06 on the channel's crystal in our DFT code (8 atoms): 120 s on 16 vCPUs (Intel Xeon).", "melt, quench and vibrations of the glass with PET-MAD, 6 runs (114 atoms): 2,326 to 2,442 s each on 4 vCPUs (AMD EPYC).", "r²SCAN relaxation of the glass in our DFT code, 5 runs (114 atoms): 423 to 877 s each on 16 vCPUs (AMD EPYC, Intel Xeon).", "levels of the glass in our DFT code, once with HSE06 and twice with dielectric-dependent PBE0, 5 runs (114 atoms): 280 to 1,039 s each on 16 vCPUs (AMD EPYC, Intel Xeon).", "r²SCAN relaxation of the glass in our DFT code, with no result: 3,830 s on 16 vCPUs (AMD EPYC).", "melt and quench of the insulator on the channel with PET-MAD, 10 runs (228 atoms): 974 to 1,493 s each on 16 vCPUs (AMD EPYC).", "r²SCAN relaxation of the stack in our DFT code, 10 runs (228 atoms): 219 to 529 s each on 16 vCPUs (Intel Xeon)."]}